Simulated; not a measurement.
{"material": "amorphous SiO₂/largely crystalline HfO₂ with an oxide layer of 50% Na and 50% Ti", "family": "dipole layers between amorphous silica and largely crystalline hafnia", "design": {"dopant": "Ti", "codopant": "Na", "share": 50}, "added_cations_1e14_per_cm2": {"Na": 3.63, "Ti": 3.63}, "method": "Learned potentials made this structure. NEP89 quenched the two films, and PET-MAD relaxed them, and then, with every mass set to 25 u, melted the middle of the stack at 5000 K, held it at 3200 K for 4.5 ps, cooled it to 1400 K in 9 ps and then to 100 K, and relaxed it. r²SCAN at 500 eV (PAW, Γ point, dipole correction) then relaxed it for up to 12 steps, towards 0.12 eV/Å. Atoms tagged 0 stayed where the potentials put them, and those tagged 2 moved as one body. The undoped stacks' and crystalline oxides' values were calculated beforehand in the DFT code, with the same PAW files. A threshold shift is the vacuum step of a blank, which is the same stack with a layer of HfO₂, less this stack's.", "check_against_measurements": "This method missed its check: for six elements, differences between mean shifts were 0.32 V off, where 0.25 was allowed and predicting no change gives 0.44. That supports a large change's direction, and not its size. The other quantities are unchecked. No measured shift was compared for Na. Measured with Ti alone, in other stacks: about +0.25 V for 1 nm of its oxide (Maeng et al., Applied Physics Letters 96, 082905, 2010).", "limits": "There is no silicon channel, gate metal or fixed charge, and the layer was put at the interface by hand. The potentials have no explicit long-range electrostatics. PET-MAD's energies favour large dipoles more than r²SCAN's do, so it probably exaggerates differences between layers. The slab's free faces can set its gap. The melt's height is fixed by an assumed volume for each oxide, which the added thickness mostly repeats.", "note": "This is one small glass. Its step scatters from glass to glass by 0.6 to 1.2 V, depending on the layer, so only the mean of many is a prediction. A state's shares are as the DFT code divides it among the atoms, and another division would give other shares.", "zero_of_the_shifts": "The blank only adds HfO₂ to HfO₂, which should shift nothing, yet its vacuum step lies 0.26 ± 0.05 V from that of the stack with no layer, for an unknown cause. So the zero of these shifts is unsure by about that much, and those from the blank were mostly more negative than the measured ones.", "threshold_shift_of_all_cells_V": {"mean": -0.97, "standard_error": 0.075, "cells": 127, "mean_from_the_stack_with_no_layer": -0.704}, "r2SCAN": {"vacuum_step_hafnia_less_silica_eV": -0.808, "slab_gap_eV": 2.433, "highest_filled_state_shares": {"O": 0.94, "Si": 0.01, "Hf": 0.04, "Na": 0.0, "Ti": 0.0}, "lowest_empty_state_shares": {"O": 0.2, "Si": 0.02, "Hf": 0.0, "Na": 0.0, "Ti": 0.78}, "threshold_shift_V": 0.06, "largest_force_left_eV_per_angstrom": 0.253, "dopants": {"Na": {"effective_coordination_number": 3.92, "oxygen_bond_angstrom": 2.413, "share_of_its_oxygens_on_Si": 0.57, "share_of_its_oxygens_on_Hf": 0.5}, "Ti": {"effective_coordination_number": 4.13, "oxygen_bond_angstrom": 1.852, "share_of_its_oxygens_on_Si": 0.65, "share_of_its_oxygens_on_Hf": 0.35}}, "Si_O_Si_bridges": 39, "oxygens_on_one_Si": 18, "O_O_bonds": 0}, "structure_from_the_learned_potentials": {"cell_angstrom": [10.5, 10.5, 28.0], "elements": "O Si Si O Si Si O O O O O O O O Si Si O Si O O Si O Si O O O O O O O O O Si Si Si Si O Si O O O O O O O O O Si Si Si O O Si O Si Si Si O O Si O Si O O O O O O O O Si O O O O Hf O Hf Hf O O Hf O O Hf O O O O O O O O O Hf O O O O Hf Hf O Hf Hf Hf O O Hf O Hf O O Hf Hf Hf O Hf O Hf Hf O Hf O O O O O O O O O O O O Hf O O Hf O O Hf Hf O O O Na Ti Na O Ti O O Ti O O O O Ti O Na Na O", "tags": "001111010100100111101010100001111000001110011111100001000101111000001001212112212111211222221112121212211222212222211212111111122121111222211212111111111111111111", "positions_angstrom": [[3.792, 8.636, 7.438], [7.759, 6.128, 5.705], [9.857, 1.237, 9.325], [3.213, 4.544, 16.776], [0.159, 8.666, 8.73], [2.188, 9.445, 10.82], [2.529, 9.743, 5.508], [5.771, 2.633, 9.916], [0.84, 8.974, 7.312], [9.79, 7.353, 8.58], [9.82, 1.981, 7.84], [0.315, 0.647, 5.82], [1.33, 8.507, 9.809], [5.934, 2.507, 5.414], [5.158, 8.145, 8.179], [2.556, 3.092, 16.374], [8.041, 7.927, 10.516], [3.172, 1.166, 8.855], [5.683, 8.68, 12.446], [5.305, 6.587, 7.797], [10.119, 3.9, 15.438], [7.894, 6.068, 7.316], [3.641, 5.177, 12.501], [7.062, 10.428, 5.368], [8.542, 1.247, 10.258], [6.581, 5.103, 5.256], [7.075, 1.338, 7.566], [5.059, 8.904, 5.131], [7.426, 7.683, 5.296], [5.046, 8.142, 9.8], [3.208, 8.522, 11.63], [6.462, 0.012, 9.813], [8.585, 6.455, 11.011], [0.003, 4.905, 5.843], [1.467, 10.311, 6.593], [2.9, 5.617, 5.638], [6.392, 8.9, 7.436], [5.436, 4.038, 5.722], [4.037, 3.757, 11.77], [4.538, 6.357, 11.83], [0.591, 1.796, 10.101], [0.161, 3.307, 5.69], [8.515, 2.015, 5.517], [8.665, 5.356, 9.729], [3.589, 2.261, 15.419], [6.594, 4.219, 14.568], [3.085, 2.635, 9.577], [0.007, 9.583, 12.964], [6.086, 1.324, 8.901], [7.073, 1.446, 5.948], [10.377, 5.223, 7.442], [4.625, 1.343, 8.146], [3.629, 8.592, 5.802], [7.864, 5.797, 12.273], [6.535, 8.962, 5.797], [9.963, 1.967, 6.22], [4.356, 5.309, 8.061], [4.207, 4.914, 9.582], [9.2, 5.596, 5.122], [4.373, 3.42, 10.236], [3.059, 0.027, 9.985], [4.705, 7.923, 11.404], [9.693, 9.968, 9.144], [1.372, 5.433, 5.17], [4.016, 4.548, 5.05], [2.956, 5.472, 7.263], [5.168, 4.098, 7.337], [2.117, 0.875, 7.667], [9.072, 9.775, 12.129], [3.246, 7.139, 5.23], [9.157, 5.873, 8.295], [0.372, 8.05, 13.487], [4.304, 7.531, 22.949], [7.444, 1.234, 18.57], [0.806, 10.345, 22.905], [6.09, 5.06, 18.828], [2.403, 9.588, 17.245], [0.806, 3.726, 21.414], [4.306, 8.977, 21.427], [10.165, 5.138, 14.283], [6.058, 5.14, 20.933], [0.762, 8.32, 17.637], [4.199, 9.335, 19.328], [6.045, 8.682, 17.543], [4.305, 3.725, 21.417], [9.454, 1.554, 17.201], [9.534, 9.361, 17.145], [6.058, 10.39, 20.943], [0.805, 5.091, 22.89], [7.804, 10.345, 22.904], [7.808, 5.092, 22.89], [2.556, 5.139, 20.934], [7.88, 3.881, 19.161], [0.686, 1.028, 19.182], [2.48, 0.504, 18.777], [7.803, 2.287, 22.945], [8.959, 2.896, 14.989], [7.803, 7.532, 22.948], [1.146, 3.343, 15.58], [6.055, 6.387, 22.52], [5.704, 8.506, 14.491], [4.304, 2.285, 22.948], [0.806, 8.979, 21.43], [8.001, 7.869, 17.068], [7.907, 2.7, 16.979], [2.556, 2.61, 21.132], [9.556, 7.864, 21.138], [7.806, 8.978, 21.428], [9.554, 10.391, 20.948], [5.05, 5.233, 15.485], [6.055, 7.864, 21.137], [2.555, 10.392, 20.945], [9.555, 6.386, 22.52], [9.554, 1.144, 22.529], [2.555, 6.387, 22.52], [6.083, 4.208, 17.049], [6.132, 10.247, 18.861], [0.806, 2.287, 22.944], [9.449, 5.223, 18.741], [6.055, 1.14, 22.526], [0.73, 9.032, 19.361], [9.382, 0.281, 18.725], [9.488, 4.292, 16.935], [6.666, 1.529, 15.883], [0.847, 4.502, 19.157], [2.055, 5.6, 12.39], [3.796, 4.876, 14.059], [9.555, 2.612, 21.134], [4.31, 10.343, 22.901], [9.903, 6.881, 17.741], [4.307, 5.091, 22.89], [4.478, 7.277, 15.842], [7.902, 9.244, 19.282], [4.558, 6.408, 18.629], [4.042, 8.08, 17.646], [9.556, 5.139, 20.932], [6.054, 2.612, 21.133], [7.804, 3.726, 21.415], [2.556, 7.865, 21.137], [4.31, 3.948, 19.353], [2.759, 5.121, 18.747], [2.555, 1.142, 22.527], [4.677, 0.803, 17.775], [0.806, 7.531, 22.948], [0.089, 0.142, 14.123], [8.736, 0.33, 15.267], [0.499, 6.288, 13.007], [2.1, 0.296, 15.029], [6.052, 6.537, 14.17], [7.626, 5.562, 14.147], [2.399, 2.224, 17.715], [10.169, 6.475, 11.445], [4.942, 1.105, 15.997], [2.244, 6.951, 17.901], [4.545, 10.081, 15.109], [7.566, 6.402, 18.519], [1.168, 10.062, 11.888], [8.088, 9.846, 10.55], [7.39, 8.905, 15.295], [1.129, 3.72, 9.067], [10.141, 1.822, 12.306], [8.098, 6.403, 15.712]]}, "structure_after_r2SCAN": {"cell_angstrom": [10.5, 10.5, 28.0], "elements": "O Si Si O Si Si O O O O O O O O Si Si O Si O O Si O Si O O O O O O O O O Si Si Si Si O Si O O O O O O O O O Si Si Si O O Si O Si Si Si O O Si O Si O O O O O O O O Si O O O O Hf O Hf Hf O O Hf O O Hf O O O O O O O O O Hf O O O O Hf Hf O Hf Hf Hf O O Hf O Hf O O Hf Hf Hf O Hf O Hf Hf O Hf O O O O O O O O O O O O Hf O O Hf O O Hf Hf O O O Na Ti Na O Ti O O Ti O O O O Ti O Na Na O", "tags": "001111010100100111101010100001111000001110011111100001000101111000001001212112212111211222221112121212211222212222211212111111122121111222211212111111111111111111", "positions_angstrom": [[3.792, 8.636, 7.438], [7.759, 6.128, 5.705], [9.828, 1.364, 9.346], [3.094, 5.016, 16.56], [0.15, 8.689, 8.736], [2.202, 9.467, 10.774], [2.529, 9.743, 5.508], [5.798, 2.644, 9.911], [0.84, 8.974, 7.312], [9.767, 7.383, 8.566], [9.82, 1.981, 7.84], [0.315, 0.647, 5.82], [1.322, 8.492, 9.82], [5.934, 2.507, 5.414], [5.158, 8.145, 8.179], [2.543, 3.502, 16.208], [8.025, 7.986, 10.46], [3.182, 1.175, 8.842], [5.689, 8.871, 12.284], [5.305, 6.587, 7.797], [10.215, 4.459, 15.29], [7.894, 6.068, 7.316], [3.651, 5.309, 12.325], [7.062, 10.428, 5.368], [8.42, 1.296, 10.124], [6.581, 5.103, 5.256], [7.075, 1.338, 7.566], [5.059, 8.904, 5.131], [7.426, 7.683, 5.296], [5.021, 8.2, 9.766], [3.188, 8.537, 11.634], [6.403, 0.002, 9.793], [8.565, 6.532, 10.988], [0.003, 4.905, 5.843], [1.467, 10.311, 6.593], [2.9, 5.617, 5.638], [6.392, 8.9, 7.436], [5.436, 4.038, 5.722], [4.12, 3.817, 11.787], [4.659, 6.434, 11.721], [0.397, 2.068, 10.24], [0.161, 3.307, 5.69], [8.515, 2.015, 5.517], [8.699, 5.391, 9.752], [3.561, 2.725, 15.196], [6.354, 4.478, 14.477], [3.097, 2.586, 9.67], [0.039, 9.871, 12.816], [6.095, 1.332, 8.899], [7.073, 1.446, 5.948], [10.377, 5.223, 7.442], [4.625, 1.343, 8.146], [3.629, 8.592, 5.802], [7.771, 5.866, 12.195], [6.535, 8.962, 5.797], [9.963, 1.967, 6.22], [4.356, 5.309, 8.061], [4.169, 4.883, 9.57], [9.2, 5.596, 5.122], [4.401, 3.408, 10.252], [3.098, -0.008, 9.92], [4.712, 8.007, 11.349], [9.754, 10.038, 9.184], [1.372, 5.433, 5.17], [4.016, 4.548, 5.05], [2.956, 5.472, 7.263], [5.168, 4.098, 7.337], [2.117, 0.875, 7.667], [9.077, 9.917, 12.028], [3.246, 7.139, 5.23], [9.157, 5.873, 8.295], [0.522, 8.378, 13.348], [4.283, 8.217, 22.703], [7.357, 1.863, 18.234], [0.785, 11.031, 22.658], [6.068, 5.63, 18.614], [2.378, 10.121, 16.921], [0.785, 4.411, 21.168], [4.285, 9.663, 21.181], [10.691, 5.708, 14.305], [6.037, 5.826, 20.686], [0.754, 8.887, 17.369], [4.168, 9.949, 19.052], [6.055, 9.194, 17.27], [4.284, 4.41, 21.17], [9.297, 2.056, 16.724], [9.486, 9.869, 16.908], [6.037, 11.076, 20.696], [0.784, 5.776, 22.643], [7.782, 11.03, 22.657], [7.787, 5.778, 22.643], [2.535, 5.825, 20.687], [7.847, 4.505, 18.985], [0.56, 1.663, 18.794], [2.331, 0.962, 18.554], [7.782, 2.973, 22.699], [8.904, 3.849, 14.556], [7.782, 8.217, 22.701], [1.083, 3.579, 15.466], [6.034, 7.073, 22.273], [5.674, 8.85, 14.303], [4.282, 2.971, 22.701], [0.785, 9.664, 21.183], [8.035, 8.299, 16.757], [7.756, 3.239, 16.608], [2.535, 3.296, 20.886], [9.535, 8.55, 20.891], [7.784, 9.664, 21.182], [9.533, 11.076, 20.701], [4.901, 5.661, 15.328], [6.034, 8.55, 20.89], [2.534, 11.077, 20.698], [9.534, 7.071, 22.273], [9.533, 1.829, 22.282], [2.534, 7.072, 22.273], [6.016, 4.682, 16.889], [6.101, 10.807, 18.581], [0.784, 2.973, 22.697], [9.435, 5.758, 18.509], [6.034, 1.825, 22.28], [0.844, 9.694, 19.072], [9.285, 0.903, 18.364], [9.533, 4.735, 16.767], [6.734, 1.963, 15.444], [0.832, 5.064, 18.952], [2.109, 5.666, 11.916], [3.623, 5.278, 13.912], [9.533, 3.298, 20.887], [4.288, 11.029, 22.655], [9.92, 7.407, 17.498], [4.285, 5.776, 22.643], [4.349, 7.768, 15.585], [7.875, 9.908, 19.045], [4.55, 6.972, 18.317], [4.032, 8.651, 17.366], [9.535, 5.825, 20.685], [6.032, 3.297, 20.886], [7.783, 4.412, 21.168], [2.535, 8.551, 20.891], [4.283, 4.573, 19.122], [2.723, 5.713, 18.516], [2.534, 1.827, 22.28], [4.77, 1.246, 17.323], [0.784, 8.217, 22.702], [0.053, 0.51, 13.908], [8.667, 0.635, 15.037], [0.762, 6.624, 12.851], [2.169, 0.762, 14.605], [6.054, 6.848, 14.128], [7.57, 5.705, 14.062], [2.537, 2.704, 17.594], [10.121, 6.614, 11.495], [4.981, 1.555, 15.582], [2.223, 7.527, 17.685], [4.567, 10.523, 14.718], [7.55, 6.953, 18.224], [1.215, 10.265, 11.735], [8.071, 9.894, 10.473], [7.406, 9.241, 15.012], [1.303, 4.092, 10.123], [9.682, 2.22, 12.351], [8.202, 6.72, 15.452]]}, "run_times": ["melt and quench of 2 cells with the learned potential PET-MAD, 64 runs (162 atoms): 1,758 to 5,861 s each on 4 vCPUs (AMD EPYC, Intel Xeon).", "r²SCAN relaxation, 127 runs (162 atoms): 90 to 885 s each on 16 vCPUs (AMD EPYC, Intel Xeon).", "HSE06 single point, 4 runs (162 atoms): 445 to 780 s each on 16 vCPUs (AMD EPYC, Intel Xeon)."]}